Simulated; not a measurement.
{"formula": "CuZn2AlTe4", "space_group": "I-42m", "property": "electric field gradients and quadrupole couplings", "method": {"name": "r²SCAN+rVV10", "program": "dft", "known_error": "In our tests on 74 crystals, 83 quadrupole couplings of various elements lay typically 10% from the measured ones, and within 25% four times in five, though small ones can be far off."}, "notes": ["The gradients are for atoms at rest. Vzz is the tensor's principal value of largest size. A coupling is the size of eQVzz/h, for the isotope's tabulated quadrupole moment Q (Stone, IAEA, INDC(NDS)-0833, 2021).", "Spin–orbit coupling is left out, which can move the gradients at and beside Te. In our tests it moved some heavy elements' by next to nothing, and Bi's in Bi₂Se₃ by over half.", "The remaining notes are on the crystal's structure and ground state.", "r²SCAN+rVV10 puts Cu's and Ag's filled d levels too high, so such a compound's gap is typically 0.6 to 1.1 eV too narrow, and can close.", "With spin–orbit coupling a gap in r²SCAN+rVV10 is usually too narrow, so it needn't be nearer the real one than the gap without."], "caution": "Some of these results are doubtful; see the notes after them.", "structure": {"cell": {"a": 6.048, "c": 12.057}, "sites": [["Cu", "2a", 0, 0, 0], ["Zn", "4d", 0, 0.5, 0.25], ["Al", "2b", 0, 0, 0.5], ["Te", "8i", 0.2457, 0.2457, 0.1226]], "relaxed_in": "r²SCAN+rVV10", "starting_structure": "a calculated one from the Alexandria database"}, "values": {"sites": {"Cu": {"Vzz_1e21_V_per_m2": 0.57, "asymmetry": 0.0, "Vzz_axis": "along c", "isotope": "63Cu", "quadrupole_coupling_size_MHz": 3.04, "highest_NQR_line_MHz": 1.52}, "Zn": {"Vzz_1e21_V_per_m2": -0.169, "asymmetry": 0.0, "isotope": "67Zn", "quadrupole_coupling_size_MHz": 0.5, "highest_NQR_line_MHz": 0.15}, "Al": {"Vzz_1e21_V_per_m2": 0.035, "asymmetry": 0.0, "isotope": "27Al", "quadrupole_coupling_size_MHz": 0.125, "highest_NQR_line_MHz": 0.038}, "Te": {"Vzz_1e21_V_per_m2": 12.7, "asymmetry": 0.97}}}, "ground_state": {"method": "r²SCAN+rVV10", "program": "dft", "energy_above_hull_meV_per_atom": 0, "magnetic_order": "none"}, "notes_on_the_results": {"notes": ["By Löwdin's projections, Cu's d orbitals hold 9.86 electrons, and dxy + dx²−y² − (dxz + dyz)/2 − dz² is +0.01, with z along the axis of Vzz. These counts move charge from anions to cations, so they compare only between sites with like neighbours, and to about 0.03 electron. A positive imbalance makes Vzz more positive, but uneven p orbitals, which aren't counted, often outweigh it.", "Where the asymmetry is near 1, Vzz's sign and axis say little."]}, "run_times": {"this_property": ["r²SCAN+rVV10 single point with electric field gradients (8 atoms, 200 k-points): 30 s on 4 vCPUs (Intel Xeon).", "r²SCAN+rVV10 single point (8 atoms, 200 k-points): 36 s on 4 vCPUs (AMD EPYC).", "Together these used 4.4 vCPU-minutes."]}}